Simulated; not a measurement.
{"formula": "C32H40N2O4", "space_group": "P1", "property": "electric field gradients and quadrupole couplings", "method": {"name": "r²SCAN+rVV10", "program": "dft", "known_error": "In our tests on 74 crystals, 83 quadrupole couplings of various elements lay typically 10% from the measured ones, and within 25% four times in five, though small ones can be far off."}, "notes": ["The gradients are for atoms at rest. Vzz is the tensor's principal value of largest size. A coupling is the size of eQVzz/h, for the isotope's tabulated quadrupole moment Q (Stone, IAEA, INDC(NDS)-0833, 2021). A site's number counts its element's sites in the structure's order.", "Our tests had no ²H, and no ¹⁴N in a molecule. Where water or a CH₃, NH₃ or NH₄ group turns, a measured coupling is an average, and can be far smaller.", "The remaining notes are on the crystal's structure and ground state.", "In a crystal of molecules, the gap in r²SCAN+rVV10 was typically 35 to 45% narrower than by G₀W₀ in our tests."], "caution": "Some of these results are doubtful; see the notes after them.", "structure": {"cell": {"a": 7.846, "b": 8.225, "c": 10.41, "alpha": 84.09, "beta": 86.95, "gamma": 76.03}, "sites": [["C", "1a", 0, 0, 0], ["C", "1a", 0.008, 0.5402, 0.7722], ["C", "1a", 0.0154, 0.4484, 0.0086], ["C", "1a", 0.0216, 0.9842, 0.2388], ["C", "1a", 0.0398, 0.0489, 0.6416], ["C", "1a", 0.067, 0.0298, 0.874], ["C", "1a", 0.0921, 0.0128, 0.1062], ["C", "1a", 0.2068, 0.0864, 0.6248], ["C", "1a", 0.2344, 0.0708, 0.8561], ["C", "1a", 0.2571, 0.0543, 0.0886], ["C", "1a", 0.3013, 0.099, 0.7298], ["C", "1a", 0.3266, 0.0815, 0.9672], ["C", "1a", 0.363, 0.6316, 0.1908], ["C", "1a", 0.3808, 0.6942, 0.4646], ["C", "1a", 0.417, 0.5131, 0.4324], ["C", "1a", 0.4359, 0.3217, 0.2569], ["C", "1a", 0.441, 0.6122, 0.0537], ["C", "1a", 0.4618, 0.4928, 0.2866], ["C", "1a", 0.5841, 0.4027, 0.4994], ["C", "1a", 0.6303, 0.7371, 0.8146], ["C", "1a", 0.6395, 0.6019, 0.0445], ["C", "1a", 0.6564, 0.4982, 0.279], ["C", "1a", 0.6859, 0.4214, 0.8553], ["C", "1a", 0.6912, 0.8433, 0.5706], ["C", "1a", 0.7178, 0.5807, 0.905], ["C", "1a", 0.7356, 0.3814, 0.3965], ["C", "1a", 0.7313, 0.748, 0.6895], ["C", "1a", 0.7417, 0.4686, 0.1462], ["C", "1a", 0.9, 0.6514, 0.6707], ["C", "1a", 0.9176, 0.5744, 0.9046], ["C", "1a", 0.9341, 0.4754, 0.1425], ["C", "1a", 0.9724, 0.0221, 0.7638], ["H", "1a", 0.0148, 0.3217, 0.9861], ["H", "1a", 0.0277, 0.4071, 0.7563], ["H", "1a", 0.0617, 0.6245, 0.5018], ["H", "1a", 0.1396, 0.5642, 0.77], ["H", "1a", 0.1534, 0.4548, 0.005], ["H", "1a", 0.2061, 0.0839, 0.4387], ["H", "1a", 0.2228, 0.6331, 0.1925], ["H", "1a", 0.2775, 0.3408, 0.4751], ["H", "1a", 0.2581, 0.7683, 0.4236], ["H", "1a", 0.2959, 0.3239, 0.2613], ["H", "1a", 0.3272, 0.0635, 0.1733], ["H", "1a", 0.3709, 0.6982, 0.5694], ["H", "1a", 0.3734, 0.7534, 0.2186], ["H", "1a", 0.3716, 0.7183, 0.9893], ["H", "1a", 0.4278, 0.1309, 0.7148], ["H", "1a", 0.4155, 0.4992, 0.0195], ["H", "1a", 0.4532, 0.1138, 0.9545], ["H", "1a", 0.4854, 0.2913, 0.1604], ["H", "1a", 0.5021, 0.2186, 0.325], ["H", "1a", 0.4854, 0.7536, 0.4278], ["H", "1a", 0.4948, 0.7349, 0.7964], ["H", "1a", 0.5598, 0.2811, 0.5372], ["H", "1a", 0.546, 0.4336, 0.8422], ["H", "1a", 0.5736, 0.9366, 0.5423], ["H", "1a", 0.6128, 0.4627, 0.5817], ["H", "1a", 0.6207, 0.8497, 0.8655], ["H", "1a", 0.6579, 0.7237, 0.0696], ["H", "1a", 0.6615, 0.6268, 0.296], ["H", "1a", 0.7365, 0.3422, 0.1236], ["H", "1a", 0.7339, 0.31, 0.9219], ["H", "1a", 0.7521, 0.3971, 0.7621], ["H", "1a", 0.7765, 0.2511, 0.3721], ["H", "1a", 0.8521, 0.4135, 0.4298], ["H", "1a", 0.8587, 0.8785, 0.3448], ["H", "1a", 0.8443, 0.9939, 0.777], ["H", "1a", 0.8733, 0.9685, 0.0136], ["H", "1a", 0.9273, 0.7006, 0.9246], ["H", "1a", 0.9427, 0.5985, 0.1703], ["H", "1a", 0.9681, 0.0411, 0.5572], ["H", "1a", 1.0061, 0.3799, 0.2139], ["O", "1a", 0.086, 0.0221, 0.3336], ["O", "1a", 0.2603, 0.4616, 0.4771], ["O", "1a", 0.2765, 0.1135, 0.5045], ["O", "1a", 0.8872, 0.9144, 0.2481], ["N", "1a", 0.8234, 0.8038, 0.4842], ["N", "1a", 0.9496, 0.6867, 0.5474]], "relaxed_in": "r²SCAN+rVV10", "starting_structure": "a measured one from the Crystallography Open Database"}, "values": {"sites": {"C1": {"Vzz_1e21_V_per_m2": 3.28, "asymmetry": 0.15}, "C2": {"Vzz_1e21_V_per_m2": 0.76, "asymmetry": 0.48}, "C3": {"Vzz_1e21_V_per_m2": -0.37, "asymmetry": 0.73}, "C4": {"Vzz_1e21_V_per_m2": 3.63, "asymmetry": 0.73}, "C5": {"Vzz_1e21_V_per_m2": 2.49, "asymmetry": 0.4}, "C6": {"Vzz_1e21_V_per_m2": 2.45, "asymmetry": 0.11}, "C7": {"Vzz_1e21_V_per_m2": 1.89, "asymmetry": 0.69}, "C8": {"Vzz_1e21_V_per_m2": -3.71, "asymmetry": 0.03}, "C9": {"Vzz_1e21_V_per_m2": 3.04, "asymmetry": 0.07}, "C10": {"Vzz_1e21_V_per_m2": 3.1, "asymmetry": 0.23}, "C11": {"Vzz_1e21_V_per_m2": 1.51, "asymmetry": 0.33}, "C12": {"Vzz_1e21_V_per_m2": 2.44, "asymmetry": 0.4}, "C13": {"Vzz_1e21_V_per_m2": -0.38, "asymmetry": 0.75}, "C14": {"Vzz_1e21_V_per_m2": 0.58, "asymmetry": 0.41}, "C15": {"Vzz_1e21_V_per_m2": 3.65, "asymmetry": 0.13}, "C16": {"Vzz_1e21_V_per_m2": 0.35, "asymmetry": 0.29}, "C17": {"Vzz_1e21_V_per_m2": -0.45, "asymmetry": 0.76}, "C18": {"Vzz_1e21_V_per_m2": -0.43, "asymmetry": 0.95}, "C19": {"Vzz_1e21_V_per_m2": -0.63, "asymmetry": 0.6}, "C20": {"Vzz_1e21_V_per_m2": 0.54, "asymmetry": 0.84}, "C21": {"Vzz_1e21_V_per_m2": 0.22, "asymmetry": 0.47}, "C22": {"Vzz_1e21_V_per_m2": 0.37, "asymmetry": 0.2}, "C23": {"Vzz_1e21_V_per_m2": 0.46, "asymmetry": 0.36}, "C24": {"Vzz_1e21_V_per_m2": -1.86, "asymmetry": 0.68}, "C25": {"Vzz_1e21_V_per_m2": 0.28, "asymmetry": 0.89}, "C26": {"Vzz_1e21_V_per_m2": 0.65, "asymmetry": 0.74}, "C27": {"Vzz_1e21_V_per_m2": 1.22, "asymmetry": 0.27}, "C28": {"Vzz_1e21_V_per_m2": 0.2, "asymmetry": 0.37}, "C29": {"Vzz_1e21_V_per_m2": -2.46, "asymmetry": 0.24}, "C30": {"Vzz_1e21_V_per_m2": 0.57, "asymmetry": 0.72}, "C31": {"Vzz_1e21_V_per_m2": -0.3, "asymmetry": 0.1}, "C32": {"Vzz_1e21_V_per_m2": 3.07, "asymmetry": 0.22}, "H1": {"Vzz_1e21_V_per_m2": 2.76, "asymmetry": 0.02, "isotope": "2H", "quadrupole_coupling_size_MHz": 0.191, "highest_NQR_line_MHz": 0.144}, "H2": {"Vzz_1e21_V_per_m2": 2.69, "asymmetry": 0.03, "isotope": "2H", "quadrupole_coupling_size_MHz": 0.186, "highest_NQR_line_MHz": 0.141}, "H3": {"Vzz_1e21_V_per_m2": 2.91, "asymmetry": 0.17, "isotope": "2H", "quadrupole_coupling_size_MHz": 0.201, "highest_NQR_line_MHz": 0.159}, "H4": {"Vzz_1e21_V_per_m2": 2.73, "asymmetry": 0.03, "isotope": "2H", "quadrupole_coupling_size_MHz": 0.189, "highest_NQR_line_MHz": 0.143}, "H5": {"Vzz_1e21_V_per_m2": 2.76, "asymmetry": 0.03, "isotope": "2H", "quadrupole_coupling_size_MHz": 0.191, "highest_NQR_line_MHz": 0.144}, "H6": {"Vzz_1e21_V_per_m2": 3.14, "asymmetry": 0.15, "isotope": "2H", "quadrupole_coupling_size_MHz": 0.217, "highest_NQR_line_MHz": 0.171}, "H7": {"Vzz_1e21_V_per_m2": 2.72, "asymmetry": 0.01, "isotope": "2H", "quadrupole_coupling_size_MHz": 0.188, "highest_NQR_line_MHz": 0.141}, "H8": {"Vzz_1e21_V_per_m2": 3.75, "asymmetry": 0.14, "isotope": "2H", "quadrupole_coupling_size_MHz": 0.259, "highest_NQR_line_MHz": 0.204}, "H9": {"Vzz_1e21_V_per_m2": 2.78, "asymmetry": 0.02, "isotope": "2H", "quadrupole_coupling_size_MHz": 0.192, "highest_NQR_line_MHz": 0.145}, "H10": {"Vzz_1e21_V_per_m2": 2.79, "asymmetry": 0.02, "isotope": "2H", "quadrupole_coupling_size_MHz": 0.193, "highest_NQR_line_MHz": 0.145}, "H11": {"Vzz_1e21_V_per_m2": 2.89, "asymmetry": 0.05, "isotope": "2H", "quadrupole_coupling_size_MHz": 0.2, "highest_NQR_line_MHz": 0.152}, "H12": {"Vzz_1e21_V_per_m2": 2.8, "asymmetry": 0.03, "isotope": "2H", "quadrupole_coupling_size_MHz": 0.193, "highest_NQR_line_MHz": 0.146}, "H13": {"Vzz_1e21_V_per_m2": 2.75, "asymmetry": 0.02, "isotope": "2H", "quadrupole_coupling_size_MHz": 0.19, "highest_NQR_line_MHz": 0.143}, "H14": {"Vzz_1e21_V_per_m2": 2.75, "asymmetry": 0.03, "isotope": "2H", "quadrupole_coupling_size_MHz": 0.19, "highest_NQR_line_MHz": 0.144}, "H15": {"Vzz_1e21_V_per_m2": 2.89, "asymmetry": 0.09, "isotope": "2H", "quadrupole_coupling_size_MHz": 0.2, "highest_NQR_line_MHz": 0.154}, "H16": {"Vzz_1e21_V_per_m2": 2.77, "asymmetry": 0.02, "isotope": "2H", "quadrupole_coupling_size_MHz": 0.192, "highest_NQR_line_MHz": 0.145}, "H17": {"Vzz_1e21_V_per_m2": 2.88, "asymmetry": 0.07, "isotope": "2H", "quadrupole_coupling_size_MHz": 0.199, "highest_NQR_line_MHz": 0.153}, "H18": {"Vzz_1e21_V_per_m2": 2.86, "asymmetry": 0.03, "isotope": "2H", "quadrupole_coupling_size_MHz": 0.197, "highest_NQR_line_MHz": 0.149}, "H19": {"Vzz_1e21_V_per_m2": 2.8, "asymmetry": 0.03, "isotope": "2H", "quadrupole_coupling_size_MHz": 0.193, "highest_NQR_line_MHz": 0.146}, "H20": {"Vzz_1e21_V_per_m2": 2.87, "asymmetry": 0.03, "isotope": "2H", "quadrupole_coupling_size_MHz": 0.198, "highest_NQR_line_MHz": 0.15}, "H21": {"Vzz_1e21_V_per_m2": 2.74, "asymmetry": 0.02, "isotope": "2H", "quadrupole_coupling_size_MHz": 0.189, "highest_NQR_line_MHz": 0.143}, "H22": {"Vzz_1e21_V_per_m2": 2.79, "asymmetry": 0.02, "isotope": "2H", "quadrupole_coupling_size_MHz": 0.193, "highest_NQR_line_MHz": 0.145}, "H23": {"Vzz_1e21_V_per_m2": 2.81, "asymmetry": 0.02, "isotope": "2H", "quadrupole_coupling_size_MHz": 0.194, "highest_NQR_line_MHz": 0.147}, "H24": {"Vzz_1e21_V_per_m2": 2.87, "asymmetry": 0.08, "isotope": "2H", "quadrupole_coupling_size_MHz": 0.198, "highest_NQR_line_MHz": 0.152}, "H25": {"Vzz_1e21_V_per_m2": 2.79, "asymmetry": 0.02, "isotope": "2H", "quadrupole_coupling_size_MHz": 0.193, "highest_NQR_line_MHz": 0.146}, "H26": {"Vzz_1e21_V_per_m2": 2.7, "asymmetry": 0.03, "isotope": "2H", "quadrupole_coupling_size_MHz": 0.187, "highest_NQR_line_MHz": 0.141}, "H27": {"Vzz_1e21_V_per_m2": 2.57, "asymmetry": 0.01, "isotope": "2H", "quadrupole_coupling_size_MHz": 0.178, "highest_NQR_line_MHz": 0.134}, "H28": {"Vzz_1e21_V_per_m2": 2.61, "asymmetry": 0.02, "isotope": "2H", "quadrupole_coupling_size_MHz": 0.18, "highest_NQR_line_MHz": 0.136}, "H29": {"Vzz_1e21_V_per_m2": 2.67, "asymmetry": 0.01, "isotope": "2H", "quadrupole_coupling_size_MHz": 0.184, "highest_NQR_line_MHz": 0.139}, "H30": {"Vzz_1e21_V_per_m2": 2.82, "asymmetry": 0.03, "isotope": "2H", "quadrupole_coupling_size_MHz": 0.195, "highest_NQR_line_MHz": 0.147}, "H31": {"Vzz_1e21_V_per_m2": 2.83, "asymmetry": 0.03, "isotope": "2H", "quadrupole_coupling_size_MHz": 0.195, "highest_NQR_line_MHz": 0.148}, "H32": {"Vzz_1e21_V_per_m2": 2.75, "asymmetry": 0.02, "isotope": "2H", "quadrupole_coupling_size_MHz": 0.19, "highest_NQR_line_MHz": 0.144}, "H33": {"Vzz_1e21_V_per_m2": 2.79, "asymmetry": 0.01, "isotope": "2H", "quadrupole_coupling_size_MHz": 0.193, "highest_NQR_line_MHz": 0.145}, "H34": {"Vzz_1e21_V_per_m2": 1.46, "asymmetry": 0.16, "isotope": "2H", "quadrupole_coupling_size_MHz": 0.101, "highest_NQR_line_MHz": 0.08}, "H35": {"Vzz_1e21_V_per_m2": 2.88, "asymmetry": 0.06, "isotope": "2H", "quadrupole_coupling_size_MHz": 0.199, "highest_NQR_line_MHz": 0.153}, "H36": {"Vzz_1e21_V_per_m2": 2.85, "asymmetry": 0.05, "isotope": "2H", "quadrupole_coupling_size_MHz": 0.197, "highest_NQR_line_MHz": 0.15}, "H37": {"Vzz_1e21_V_per_m2": 2.64, "asymmetry": 0.01, "isotope": "2H", "quadrupole_coupling_size_MHz": 0.182, "highest_NQR_line_MHz": 0.137}, "H38": {"Vzz_1e21_V_per_m2": 2.65, "asymmetry": 0.02, "isotope": "2H", "quadrupole_coupling_size_MHz": 0.183, "highest_NQR_line_MHz": 0.139}, "H39": {"Vzz_1e21_V_per_m2": 2.8, "asymmetry": 0.07, "isotope": "2H", "quadrupole_coupling_size_MHz": 0.194, "highest_NQR_line_MHz": 0.149}, "H40": {"Vzz_1e21_V_per_m2": 2.74, "asymmetry": 0.02, "isotope": "2H", "quadrupole_coupling_size_MHz": 0.189, "highest_NQR_line_MHz": 0.143}, "O1": {"Vzz_1e21_V_per_m2": -14.5, "asymmetry": 0.35, "isotope": "17O", "quadrupole_coupling_size_MHz": 8.97, "highest_NQR_line_MHz": 2.63}, "O2": {"Vzz_1e21_V_per_m2": -16.2, "asymmetry": 0.9, "isotope": "17O", "quadrupole_coupling_size_MHz": 10.0, "highest_NQR_line_MHz": 2.69}, "O3": {"Vzz_1e21_V_per_m2": 14.5, "asymmetry": 0.64, "isotope": "17O", "quadrupole_coupling_size_MHz": 8.98, "highest_NQR_line_MHz": 2.52}, "O4": {"Vzz_1e21_V_per_m2": 12.0, "asymmetry": 0.23, "isotope": "17O", "quadrupole_coupling_size_MHz": 7.44, "highest_NQR_line_MHz": 2.21}, "N1": {"Vzz_1e21_V_per_m2": 7.79, "asymmetry": 0.7, "Vzz_axis": "at 55° to its shortest bond (to C)", "isotope": "14N", "quadrupole_coupling_size_MHz": 3.85, "highest_NQR_line_MHz": 3.56}, "N2": {"Vzz_1e21_V_per_m2": -6.13, "asymmetry": 0.97, "Vzz_axis": "at 89° to the line to its nearest atom, an H", "isotope": "14N", "quadrupole_coupling_size_MHz": 3.03, "highest_NQR_line_MHz": 3.0}}}, "ground_state": {"method": "r²SCAN+rVV10", "program": "dft", "energy_above_hull_meV_per_atom": 119, "magnetic_order": "none"}, "notes_on_the_results": {"notes": ["By Löwdin's projections, N1's p orbital along the axis of Vzz holds 1.01 electrons, and the two across it 1.40 each on average; N2's p orbital along the axis of Vzz holds 1.51 electrons, and the two across it 1.19 each on average. These counts move charge from anions to cations, so they compare only between sites with like neighbours, and to about 0.03 electron. In our tests such counts followed large changes of a gradient, but not always those of about 10%.", "Where the asymmetry is near 1, Vzz's sign and axis say little.", "The remaining notes are on the crystal's structure and ground state.", "Its volume ends 6% smaller than in the measured structure from which it began. The calculation leaves out thermal and zero-point expansion."]}, "run_times": {"this_property": ["r²SCAN+rVV10 single point with electric field gradients (78 atoms, 64 k-points): 61 s on 16 vCPUs (Intel Xeon).", "r²SCAN+rVV10 single point (78 atoms, 64 k-points): 48 s on 16 vCPUs (AMD EPYC).", "Together these used 29 vCPU-minutes."]}}